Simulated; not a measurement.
{"formula": "SrCaZnAsP", "space_group": "Cmc2_1", "property": "refractive index and optical absorption", "method": {"name": "r²SCAN by independent particles, moved to HSE06's gap, without excitons, local fields, phonons or spin–orbit coupling", "program": "dft", "known_error": "In our tests on 54 crystals with direct gaps over 1.2 eV, it missed the refractive index measured below the gap by 3% on average, while Abbe numbers were about a quarter too high, and absorption near the edge was often only half the measured."}, "notes": ["The onsets share the error of HSE06's gap. In our tests on 150 semiconductors to which it gave 1 to 4 eV, HSE06 missed the measured gap by 0.3 eV on average, and was up to about 1 eV too narrow in ionic ones.", "The remaining notes are on the crystal's structure and ground state.", "The gap in r²SCAN is typically 20 to 30% too narrow, by our tests."], "caution": "Some of these results are doubtful; see the notes after them.", "values": {"refractive_index_at_long_wavelengths": 2.92, "electronic_permittivity": 8.5, "refractive_index_at_589_nm": 3.35, "refractive_index_at_589_nm_by_polarisation": {"along a": 3.4, "along b": 3.42, "along c": 3.23}, "birefringence_at_long_wavelengths": 0.046, "birefringence_at_589_nm": 0.198, "abbe_number": null, "onset_of_direct_absorption_at_1_per_μm_eV": 1.73, "onset_above_band_gap_eV": 0.29, "onset_of_direct_absorption_at_10_per_μm_eV": 2.72, "direct_absorption_at_589_nm_per_μm": 2.9, "efficiency_of_an_ideal_solar_cell_0.5_μm_thick_by_direct_absorption_percent": 22.1}, "structure": {"cell": {"a": 4.223, "b": 16.565, "c": 6.88}, "sites": [["Sr", "4a", 0, 0.1988, 0], ["Ca", "4a", 0, 0.0244, 0.2975], ["Zn", "4a", 0, 0.4095, 0.1443], ["As", "4a", 0, 0.1642, 0.5471], ["P", "4a", 0, 0.443, 0.5058]], "relaxed_in": "r²SCAN", "starting_structure": "a calculated one from the Open Quantum Materials Database"}, "ground_state": {"method": "r²SCAN", "program": "dft", "energy_above_hull_meV_per_atom": 0, "magnetic_order": "none"}, "notes_on_the_results": {"notes": ["Every transition is moved up by 0.34 eV, which makes the least direct gap 1.66 eV, as in HSE06. The band gap in HSE06 is 1.45 eV, and without phonons nothing is absorbed between the two.", "The transition across r²SCAN's least direct gap, at Γ, is weak: its Kane energy 2|p|²/m is 0.42 eV, as a mean over polarisations (1.3 along a, 0.00 along b and 0.00 along c). The first transition at that point whose mean Kane energy is 1 eV or more lies 0.03 eV higher.", "Some polarisation reaches 1 per μm at 1.70 eV, and at 2.03 eV all of them do, a spread of 0.34 eV. By axis, it is first reached at 2.03 eV along a, 1.85 eV along b and 1.70 eV along c.", "Up to 9 eV, the mean ε₂, smoothed, has peaks of 14 at 3.5 eV and 14 at 4.4 eV.", "Light of 589 nm lies above the direct gap, so the index there is the real part of a complex one, which we haven't tested and which can change fast with the wavelength. The mean index rises by 0.3635 from 656 to 486 nm, for an Abbe number of 6.5, which doesn't count, since the crystal absorbs at or near those wavelengths.", "Sunlight (AM1.5G) offers 31.0 mA/cm² above the band gap of 1.45 eV, of which a film 500 nm thick on a mirror, with no reflection at its front, absorbs 21.1 by direct transitions. With only the radiative loss of a perfect absorber with that gap, a film's efficiency would be 22.1%."]}, "run_times": {"this_property": ["HSE06 single point with band energies (10 atoms, 80 k-points, bands at 2 k-points): 34 s on 16 vCPUs (AMD EPYC).", "r²SCAN single point with independent-particle optics, 2 runs (10 atoms, 80 k-points): 36 s (1 k-point for the optics, 36 empty bands) and 5.9 min (65 empty bands) on 4 vCPUs (AMD EPYC).", "Together these used 35 vCPU-minutes."]}}